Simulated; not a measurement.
{"formula": "Sr3SiO", "space_group": "Pnma", "property": "surface energy and band edges", "of": {"face": "(0 1 0)", "terminations": ["Sr, with O at 0.29 Å beneath it as cut", "SrSi, with Sr at 2.22 Å beneath it as cut"]}, "method": {"name": "r²SCAN+rVV10 on a slab", "program": "dft"}, "notes": ["The cut breaks 11.9 Sr–Si (3.21 to 3.54 Å) and 4.0 Sr–O (2.54 Å) bonds per nm², for the two new faces together.", "The slab's two sides differ, so its energy and stress are their means, and any pair of numbers is in the order of the terminations.", "The slab is bare and stoichiometric. A learned potential (PET-OMat) chose its cut."], "caution": "Some of these results are doubtful; see the notes after them.", "values": {"mean_surface_energy_J_per_m2": null, "ionisation_energy_eV": null, "electron_affinity_eV": null}, "structure": {"cell": {"a": 7.099, "b": 10.044, "c": 7.103}, "sites": [["Sr", "4c", 0.0069, 0.25, 0.0559], ["Sr", "8d", 0.2235, 0.0289, 0.7233], ["Si", "4c", 0.4811, 0.25, -0.004], ["O", "4a", 0, 0, 0]], "relaxed_in": "r²SCAN+rVV10", "starting_structure": "a measured one from the Crystallography Open Database", "slab": {"atoms": 60, "thickness_A": 30.1, "surface_cell": {"a": 7.1, "b": 7.1, "gamma": 90.0}}}, "ground_state": {"method": "r²SCAN+rVV10", "program": "dft", "energy_above_hull_meV_per_atom": 0, "magnetic_order": "none"}, "notes_on_the_results": {"notes": ["As cut, the slab has an electric field inside, from a polar cut or from charge that passes between its sides, and it wasn't relaxed. Another termination of this face needn't have one. Such a field tilts a slab's levels, and makes its energy depend on its thickness. So its figures are unreliable, and none is given as a value.", "The remaining notes are on the crystal's structure and ground state.", "In r²SCAN+rVV10, a gap as narrow as this crystal's is often half the real one, or less."], "on_the_method": {"known_error": "None applies, since it gives no value."}}, "run_times": {"this_property": ["The learned potential PET-OMat, first guess at the structure, which DFT may not use (20 atoms): 10 s on 4 vCPUs (AMD EPYC).", "The learned potential PET-OMat, screening and relaxations of candidate slabs, 3 runs (at most 128 atoms): from 53 s (1 face) to 4.7 min (12 faces) on 16 vCPUs (Intel Xeon), summing to 6.4 min.", "r²SCAN+rVV10 relaxation in a fixed cell, 6 runs (cell with vacuum): from 3.8 min (40 atoms, 12 k-points, 7 steps) to 28 min (80 atoms, 18 k-points, 3 steps) on 16 vCPUs (AMD EPYC), summing to 71 min.", "r²SCAN+rVV10 relaxation in a fixed cell (120 atoms, 18 k-points, cell with vacuum, 8 steps): 82 min on 32 vCPUs (AMD EPYC).", "r²SCAN+rVV10 single point, 17 runs: from 7 s (20 atoms, 60 k-points) to 20 min (80 atoms, 32 k-points, cell with vacuum) on 16 vCPUs (AMD EPYC), summing to 47 min.", "r²SCAN+rVV10 single point, 2 runs (120 atoms, 32 k-points, cell with vacuum): 25 to 26 min each on 32 vCPUs (AMD EPYC).", "r²SCAN+rVV10 single point with band energies, 2 runs (60 atoms, 12 k-points, bands at 14 k-points, cell with vacuum): 4.3 to 5.0 min each on 16 vCPUs (AMD EPYC).", "r²SCAN+rVV10 single point with band energies (20 atoms, 32 k-points, bands at 1 k-point): 17 s on 4 vCPUs (AMD EPYC).", "HSE06 single point, 2 runs: 54 s (20 atoms, 32 k-points) and 91 min (80 atoms, 6 k-points, cell with vacuum) on 32 vCPUs (AMD EPYC).", "HSE06 single point, 2 runs (40 atoms, 6 k-points, cell with vacuum): 14 to 18 min each on 16 vCPUs (AMD EPYC).", "Together these used 165 vCPU-hours.", "These runs were for 4 cuts of its faces together."]}}